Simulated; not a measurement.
{"formula": "Mg2IrPt", "space_group": "P4/mmm", "property": "Mössbauer parameters", "of": {"nucleus": "193Ir"}, "method": {"name": "r²SCAN", "program": "dft", "known_error": "These runs use's own PAW data, which differ from the ground state's."}, "notes": ["Spin–orbit coupling is left out, which can move the gradients at and beside Ir and Pt. In our tests it moved some heavy elements' by next to nothing, and Bi's in Bi₂Se₃ by over half."], "caution": "Some of these results are doubtful; see the notes after them.", "values": {"sites": {"Ir": {"isomer_shift_mm_per_s": -0.46, "quadrupole_splitting_mm_per_s": -0.17}}}, "structure": {"cell": {"a": 4.312, "c": 3.231}, "sites": [["Mg", "2e", 0, 0.5, 0.5], ["Ir", "1a", 0, 0, 0], ["Pt", "1c", 0.5, 0.5, 0]], "relaxed_in": "r²SCAN", "starting_structure": "a calculated one from the Alexandria database"}, "ground_state": {"method": "r²SCAN", "program": "dft", "energy_above_hull_meV_per_atom": 31, "magnetic_order": "none"}, "notes_on_the_results": {"notes": ["The parameters are for atoms at rest. Velocities are for the γ ray of 73 keV. The splitting has the sign of eQVzz, for the ground level's tabulated quadrupole moment Q of +751 mb (Stone, IAEA, INDC(NDS)-0833, 2021).", "At Ir, a coarser mesh of k-points changes the quadrupole splitting by 0.05 mm/s.", "So its gradient, in 10²¹ V/m², isn't given as a value: Vzz = −1.11 along c and η = 0.", "By Löwdin's projections in the DFT code, Ir's d orbitals hold 8.62 electrons, and dxy + dx²−y² − (dxz + dyz)/2 − dz² is −0.01, with z along the axis of Vzz. These counts move charge from anions to cations, so they compare only between sites with like neighbours, and to about 0.03 electron. A positive imbalance makes Vzz more positive, but uneven p orbitals, which aren't counted, often outweigh it.", "The isomer shift is against Ir metal, from the density at the nucleus by a straight line that is fitted to the measured shifts of 7 sites. So few sites make the known error itself unsure, and five of them are complex ions, which we calculated in salts of our own choice."]}, "run_times": {"this_property": ["r²SCAN single point with electric field gradients (4 atoms, 16,224 k-points): 38 s on 4 vCPUs (AMD EPYC).", "r²SCAN single point with electric field gradients on a coarser k-mesh as a check (4 atoms, 6,656 k-points): 45 s on 4 vCPUs (Intel Xeon).", "r²SCAN single point (4 atoms, 3,388 k-points): 13 s on 4 vCPUs (AMD EPYC).", "Together these used 6.4 vCPU-minutes."]}}